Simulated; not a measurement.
{"title": "Diffusion of Os through MoP, by P vacancies", "series": ["Guests in MoP, on the P site", "Os in conducting borides, oxides and phosphides, on a non-metal's site"], "method": "Plane-wave PAW DFT in our DFT code, in a neutral periodic cell of the ideal crystal, of fixed size, at 0 K, with no zero-point energy or spin–orbit coupling. The learned potential PET-OMat-S 1.0 proposed starting structures, and gives none of the values. r²SCAN relaxed them with quicker settings: a 2×2×2 k-mesh, a smearing of 0.2 eV, coarser grids, larger cores for a host's late metals, and plane waves that fade out around 390 eV. r²SCAN's energies are single points at those structures, on a 5×5×5 mesh (interpolated from a coarser one) with that cutoff at 570 eV and a search for lower electronic and magnetic states, and are extrapolated from a smearing of 0.1 eV to none. PBEsol, RPBE and optB86b-vdW gave single points on the coarse mesh, with spin only where r²SCAN has moments and with those structures stretched to each one's own lattice, and take r²SCAN's correction for the mesh.", "search": "The potential found 23 forms and tried 125 paths between them. r²SCAN then made 29 relaxations, screened the saddles that could matter by single points, and made 23 climbing-image elastic bands, from bent starts. No saddle's vibrations were calculated. The search allows one vacancy, within 5.8 Å of the guest, and at most one host atom on a wrong site, so it leaves out clusters of vacancies. This is diffusion through the perfect lattice, while in a real film grain boundaries are often much faster.", "definitions": "The migration barrier is the highest saddle of the lowest path found on which the guest can travel without end, over the defect's lowest form. The pair has to travel as a whole, so the vacancy must also get round the guest, or leave it and come back. A binding energy is positive where the two attract. The activation energies are the highest saddle over the lone guest on its site, with and without the cost of making the vacancy, and hold at low temperature while few guests are paired. But where a vacancy costs less than the binding energy, most guests on these sites are paired in equilibrium, so the one with equilibrium vacancies counts from the pair, and equals the migration barrier. Clusters aren't allowed for. A guest that prefers another sort of site has to pay that difference too. A removed host atom goes to a reservoir at either of two limits. Each is where the host meets that pure element (body-centred cubic Mo; black P) or, if that comes first, where the other element's vacancies cost nothing. Each method has its own limits, which are named as in r²SCAN. These are outer bounds, which ignore antisites, the host's other compounds and any that the guest would form. A relaxation volume is by how much the defect would swell the crystal at a fixed shape (which the bulk modulus also assumes), and directions are on the conventional cell's three axes.", "known_errors": "Against measurements, the main method's activation energies with equilibrium vacancies, taken at a pure element's chemical potential or midway between the two and not at these records' narrower limits, were 51% off on average (2.25 eV, and at worst 101% too high, for Mo in MoSi₂) for 10 cases in TiC, ZrC, NbC, NiAl, MoSi₂, TiSi₂, CoSi₂ and TiN, and 9 were too high. That misses our mark for the values. The other functionals erred alike. The cell's size and the search's limits explain a part. The rest, which wasn't tested, is probably that real samples are off stoichiometry, and diffuse by clusters of defects or along boundaries. So diffusion in a real film may be many decades faster. The barrier wasn't checked apart from the other terms. In tests, a final mesh 1.6 times as dense moved 9 barriers by 0.01 eV on average (0.4% of their size, and 0.03 eV at most), and 21 vacancies' formation energies by 0.03 eV on average (1.4% of their size, and 0.13 eV at most). Cells of twice the size moved 14 barriers by 0.09 eV on average (3.0% of their size, and 0.39 eV at most), and 12 vacancies' formation energies by 0.07 eV on average (2.3% of their size, and 0.29 eV at most). VASP in our DFT code's place moved 7 barriers by 0.01 eV on average (0.3% of their size, and 0.02 eV at most), and 4 vacancies' formation energies by 0.01 eV on average (0.3% of their size, and 0.02 eV at most). The search can miss a lower path or form. Of 53 routes that a test searched again, twice as hard and with other potentials, 4 ended with a saddle or a resting form over 0.1 eV lower, and 2 with one that much higher, by up to 23% of the barrier. Binding energies are less sure in proportion. The denser mesh moved 7 of them by 0.03 eV on average (9% of their size, and 0.06 eV at most), and the larger cells moved 10 by 0.04 eV (10%, and 0.14 eV at most).", "doubts": ["Some of these results are doubtful; see the notes after them."], "host": {"name": "MoP", "structure": "WC type", "space_group": "P-6m2 (187)", "r²SCAN lattice constants, Å": [3.236, 3.236, 3.181], "r²SCAN bulk modulus, GPa": 233, "supercell": "128 sites, at least 12.73 Å from their images", "formation energy, eV per atom": {"r²SCAN": -0.71, "PBEsol": -0.76, "RPBE": -0.63, "optB86b-vdW": -0.69}, "r²SCAN mean Bader charges, e": {"Mo": 0.81, "P": -0.81}, "r²SCAN chemical potentials, in eV from the pure elements'": {"Mo-rich": {"Mo": 0.0, "P": -1.41}, "P-rich": {"Mo": -1.41, "P": 0.0}}}, "values": {"migration barrier, eV": {"r²SCAN": 2.21, "PBEsol": 2.27, "RPBE": 2.12, "optB86b-vdW": 2.29}, "vacancy's formation energy, eV": {"against pure P": {"r²SCAN": 3.21, "PBEsol": 3.21, "RPBE": 2.8, "optB86b-vdW": 3.13}, "Mo-rich": {"r²SCAN": 1.79, "PBEsol": 1.69, "RPBE": 1.54, "optB86b-vdW": 1.76}, "P-rich": {"r²SCAN": 3.21, "PBEsol": 3.21, "RPBE": 2.8, "optB86b-vdW": 3.13}}, "activation energy with equilibrium vacancies, eV": {"Mo-rich": {"r²SCAN": 3.07, "PBEsol": 2.92, "RPBE": 2.76, "optB86b-vdW": 3.06}, "P-rich": {"r²SCAN": 4.49, "PBEsol": 4.44, "RPBE": 4.01, "optB86b-vdW": 4.43}}, "binding energy of the lowest pair, eV": {"r²SCAN": 0.93, "PBEsol": 1.04, "RPBE": 0.9, "optB86b-vdW": 0.99}, "activation energy at a fixed concentration of vacancies, eV": {"r²SCAN": 1.28, "PBEsol": 1.23, "RPBE": 1.22, "optB86b-vdW": 1.3}, "r²SCAN binding energy of a pair 5.6 Å apart, partly with the quicker settings, eV": 0.15, "the path's highest hop that moves the guest": {"in which": "an atom of P moves 1.72 Å", "its top over the lowest pair, eV": {"r²SCAN": 1.83, "PBEsol": 1.92, "RPBE": 1.74, "optB86b-vdW": 1.87}}, "directions": "That barrier is for travel within the (0 0 1) plane or any equivalent. A vacancy that goes further than 5.8 Å from the guest wasn't tried, and might open more directions at that barrier.", "migration barrier in all three dimensions (an upper bound), eV": {"r²SCAN": 3.29, "PBEsol": 3.63, "RPBE": 3.23, "optB86b-vdW": 3.51}, "agreement": "r²SCAN, PBEsol, RPBE and optB86b-vdW put the migration barrier from 2.12 to 2.29 eV, a spread of 8% of r²SCAN's value."}, "rates": {"about": "Each is log₁₀ of a rate in s⁻¹, as ν exp(−E/kT) with that functional's energy. ν is 9.4 THz, the frequency in a sine-shaped well of the limiting hop's r²SCAN height, length and mass. That leaves out the entropy and the number of equivalent hops, which can add two or more decades, and an error of 0.1 eV is 0.75 decades at 400 °C.", "one pair's passages over the highest saddle": {"100 °C": {"r²SCAN": -16.9, "PBEsol": -17.6, "RPBE": -15.6, "optB86b-vdW": -18.0}, "400 °C": {"r²SCAN": -3.6, "PBEsol": -4.0, "RPBE": -2.9, "optB86b-vdW": -4.2}, "800 °C": {"r²SCAN": 2.6, "PBEsol": 2.3, "RPBE": 3.0, "optB86b-vdW": 2.2}}}, "the lowest form, in r²SCAN": {"form": "The guest lies off the sites, 1.14 Å from the nearest. Empty or shared sites: P (1.1 Å from the guest), Mo (1.4 Å from the guest), P (3.7 Å from the guest). An atom of Mo (2.5 Å from the guest) lies off the sites, 2.48 Å from an atom of P.", "guest's nearest atoms' distances, Å": {"P": [2.37, 2.64, 2.65], "Mo": [2.5, 2.55, 2.56, 2.82]}, "guest's Bader charge, e": -0.44, "guest's Bader volume, Å³": 18.4, "guest's moment, μB": 0.0, "relaxation volume, Å³": -2.6, "atoms around the guest (x y z from it, Å)": "P 0.97 2.07 -0.63; Mo 1.76 -0.36 1.73; Mo -2.34 0.25 0.98; Mo 1.01 0.29 -2.33; P -0.62 -0.66 2.48; P 2.48 -0.71 -0.62; Mo -0.58 -2.57 1.00; P -2.28 2.09 -0.66; Mo -2.24 0.26 -2.24; Mo -0.64 2.98 0.93; Mo -0.60 -2.48 -2.20; P 1.03 2.05 2.55"}, "the highest saddle, in r²SCAN": {"on a hop in which": "an atom of P moves 1.63 Å", "that atom's nearest atoms' distances, Å": {"Os": [2.22], "Mo": [2.27, 2.47, 2.54, 2.69], "P": [2.62]}, "guest's nearest atoms' distances, Å": {"P": [2.22, 2.23, 2.24, 2.46], "Mo": [2.45, 2.83, 2.88]}, "guest's Bader charge, e": -0.39, "guest's Bader volume, Å³": 16.7, "guest's moment, μB": 0.0, "relaxation volume, Å³": 3.7, "atoms around the guest (x y z from it, Å)": "P -0.45 0.81 -2.02; P 0.36 1.79 1.28; P -1.38 -1.24 1.25; Mo 1.56 -0.94 -1.64; P 1.92 -1.13 1.03; Mo 0.33 -0.21 2.80; Mo -2.85 -0.19 -0.37; Mo -1.29 2.56 -0.38; Mo 1.96 2.54 -0.38; Mo -1.24 -3.02 -0.38"}, "path": {"about": "Energies here are r²SCAN's with the quicker settings, over form A, which is the lowest with the final ones. These hops can be repeated without end, and each round advances the guest by 2.8 Å along [1 2 0] on average.", "forms": {"A": {"energy, eV": 0.0, "form": "The guest lies off the sites, 1.14 Å from the nearest. Empty or shared sites: P (1.1 Å from the guest), Mo (1.4 Å from the guest), P (3.7 Å from the guest). An atom of Mo (2.5 Å from the guest) lies off the sites, 2.48 Å from an atom of P."}, "B": {"energy, eV": 0.48, "form": "The guest is on a site of P, 0.45 Å from its centre. Empty site: P (3.0 Å from the guest)."}, "C": {"energy, eV": 0.62, "form": "The guest lies off the sites, 0.81 Å from the nearest. Empty or shared sites: P (0.8 Å from the guest), Mo (1.7 Å from the guest). An atom of Mo (2.5 Å from the guest) stands on a site of P."}, "D": {"energy, eV": 0.67, "form": "The guest is on a site of Mo, 0.43 Å from its centre. Empty or shared site: P (2.5 Å from the guest). An atom of Mo (2.5 Å from the guest) stands on a site of P."}, "E": {"energy, eV": 0.67, "form": "The guest is on a site of Mo, 0.33 Å from its centre. Empty or shared sites: P (2.6 Å from the guest), P (2.8 Å from the guest). An atom of Mo lies off the sites, 2.41 Å from the guest."}, "F": {"energy, eV": 2.0, "form": "The guest is on a site of Mo, 0.59 Å from its centre. Empty or shared sites: P (2.6 Å from the guest), P (2.6 Å from the guest). An atom of Mo (2.4 Å from the guest) stands on a site of P. An atom of P lies off the sites, 2.23 Å from the guest."}, "G": {"energy, eV": 1.43, "form": "The guest is on a site of P, 0.53 Å from its centre. Empty or shared sites: P (3.3 Å from the guest), P (3.6 Å from the guest). An atom of P lies off the sites, 2.31 Å from the guest."}}, "hops": [{"from": "B", "to": "C", "in which": "an atom of Mo moves 1.73 Å", "top, eV": 1.25}, {"from": "C", "to": "D", "in which": "the guest moves 1.69 Å", "top, eV": 1.55}, {"from": "D", "to": "E", "in which": "an atom of Mo moves 2.18 Å", "top, eV": 1.23}, {"from": "E", "to": "F", "in which": "an atom of P moves 1.63 Å", "top, eV": 2.18}, {"from": "F", "to": "E", "in which": "an atom of P moves 1.63 Å", "top, eV": 2.18}, {"from": "E", "to": "D", "in which": "an atom of Mo moves 2.18 Å", "top, eV": 1.23}, {"from": "D", "to": "D", "in which": "an atom of Mo moves 2.8 Å", "top, eV": 1.23}, {"from": "D", "to": "C", "in which": "the guest moves 1.69 Å", "top, eV": 1.55}, {"from": "C", "to": "B", "in which": "an atom of Mo moves 1.73 Å", "top, eV": 1.25}, {"from": "B", "to": "G", "in which": "an atom of P moves 1.72 Å", "top, eV": 1.79}, {"from": "G", "to": "B", "in which": "an atom of P moves 1.81 Å", "top, eV": 1.79}]}, "notes_on_the_results": {"doubts": ["A host atom's hop limits the path, and atoms can take wrong sites well under its top. Cycles with two host atoms on wrong sites weren't tried, so the barrier is an upper bound.", "The host's atoms are arranged otherwise in the lowest pair than round the lone vacancy. The other methods take r²SCAN's choice for each, which may itself make their binding energies differ."]}, "run_times": ["r²SCAN relaxation of the perfect supercell, in our DFT code (128 atoms): 72 s on 16 vCPUs (AMD EPYC).", "r²SCAN single points at the full cutoff, on the fine mesh with a search for lower electronic states, and on the coarse mesh, in our DFT code, 7 runs (127 to 128 atoms): 33 to 65 s each on one H100.", "single points in PBEsol, RPBE, optB86b-vdW, in our DFT code, 4 runs (127 to 128 atoms): 12 to 30 s each on one H100.", "relaxations of a reference crystal or molecule in each functional, in our DFT code, 8 runs (1 to 8 atoms): 12 to 364 s each on 8 vCPUs (AMD EPYC, AMD EPYC 9755, Intel Xeon, Intel Xeon Platinum 8488C).", "a search for forms and paths with the learned potential PET-OMat-S 1.0, which only proposes structures (127 atoms): 1,346 s on 8 vCPUs (AMD EPYC).", "a stretch of the search for the lowest path, which is many r²SCAN relaxations and elastic bands, in our DFT code (127 atoms): 666 s on one H100.", "a search for single sites' forms with the learned potential PET-OMat-S 1.0, which only proposes structures, 2 runs (127 to 128 atoms): 100 to 295 s each on 4 vCPUs (AMD EPYC).", "r²SCAN relaxations of one site, in our DFT code, 2 runs (127 to 128 atoms): 143 to 2,168 s each on 8 vCPUs (AMD EPYC, AMD EPYC 9755)."]}